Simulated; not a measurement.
{"formula": "NaLi2UCl6", "space_group": "R3", "property": "Bader charges", "method": {"name": "r²SCAN+U (U = 1 eV on uranium), with Bader's analysis of the density", "program": "our DFT code", "known_error": "In our tests on over 100 crystals, our DFT code's and VASP's mean charges of an element differed by 0.01 e in the median, and by about 0.3 e at most, in perchlorates, where our DFT code's match a calculation with all the electrons."}, "notes": ["A Bader charge is not an oxidation state: in a salt it's usually smaller, and in an alloy it also counts how the atoms share the space.", "Our own script averages the atoms' charges, and gives any maximum of the density on a bond between two like atoms of a non-metal or metalloid to those atoms.", "The values leave out spin–orbit coupling.", "The remaining notes are on the crystal's structure and ground state.", "The ground state's moments on uranium are the spins alone, without the orbital moments that spin–orbit coupling brings. The real moments on uranium, and their order, may be quite different, or they may vanish.", "In our tests on UO₂, CeO₂ and CeF₃, the gap in r²SCAN+U was about 1 to 3 eV too narrow (against the measured gaps in Chen and Kaltsoyannis, J. Phys. Chem. C 126, 11426, 2022; Lukens et al., Chemical Science, 2023; and Itoh et al., Journal of Luminescence, 2009).", "With spin–orbit coupling a gap in r²SCAN+U is usually too narrow, so it needn't be nearer the real one than the gap without.", "r²SCAN+U can choose the wrong magnetic order, or give one to a crystal that really has none."], "caution": "The crystal's structure or ground state is in some doubt; see the notes after the results.", "values": {"mean_charges_e": {"Na": 0.89, "Li": 0.92, "U": 2.14, "Cl": -0.81}, "mean_basin_volumes_Å3": {"Na": 9.5, "Li": 3.8, "U": 22.3, "Cl": 33.1}}, "structure": {"cell": {"a": 6.747, "c": 18.225}, "sites": [["Na", "3a", 0, 0, 0], ["Li", "3a", 0, 0, 0.2044], ["Li", "3a", 0, 0, 0.7067], ["U", "3a", 0, 0, 0.5043], ["Cl", "9b", 0.0432, 0.3422, 0.7731], ["Cl", "9b", 0.047, 0.7052, 0.2729]], "relaxed_in": "r²SCAN+U (U = 1 eV on uranium)", "starting_structure": "a calculated one from the Alexandria database"}, "ground_state": {"method": "r²SCAN+U", "program": "our DFT code", "energy_above_hull_meV_per_atom": 44, "magnetic_order": "ferromagnetic", "kind_of_order_is_decided_in_this_method": false}, "notes_on_the_results": {"notes": ["The remaining notes are on the crystal's structure and ground state.", "The magnetic order is undecided, since the lowest states are too close to rank with confidence."]}, "run_times": {"this_property": ["Our DFT code, r²SCAN+U single point with Bader charges (10 atoms, 196 k-points, spin-polarised): 34 s on 16 vCPUs (Intel Xeon)."]}}